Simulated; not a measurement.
{"step": "O2* → 2 O*", "face": "Ni₂Al₃(10-11)", "about": "Part of a network of reactions for the thermal atomic layer deposition of Ni2Al3 on itself. The slab was cut from the crystal at rev-vdW-DF2's lattice (a = 4.023, c = 4.895 Å), and is 8.5 Å thick, with its lowest 56% of atoms held and Al outermost. In rev-vdW-DF2 it had the lowest surface energy of 27 endings of 9 low-index faces that aren't polar, each in its smallest cell, at chemical potentials midway between those of the film's equilibria with its two neighbouring solids. In rev-vdW-DF2's tests of this slab with Cl, CO and an adatom, a finer k-mesh than the energies' moved an energy of adsorption by up to 0.01 eV (0.9%), a wider cell (where the site was the same) by 0.01 eV (0.9%), and more held layers by 0.04 eV (2.9%), where the percentages are of those energies' mean size.", "method": "Plane-wave PAW DFT in our DFT code. rev-vdW-DF2 made the structures and vibrations, from starts that learned potentials proposed, and r²SCAN+rVV10, optB88-vdW and RPBE are single points on those structures. optB88-vdW is close kin to rev-vdW-DF2, so their agreement shows little, and RPBE has no dispersion, so it binds large fragments too weakly. A star marks what is adsorbed. Each fragment is alone in its cell on a clean face, where a film that grows is crowded and rough. Energies are electronic, with no zero-point energy unless they say so. The slab is Al60Ni30, with its lowest 50 atoms held, in a cell of 1.21 nm² by 22.5 Å, with a dipole correction. Its k-mesh is 2×2 shifted for structures and 3×3 for energies, which are extrapolated from a Gaussian smearing of 0.2 eV. Each energy had a search for lower electronic states. rev-vdW-DF2's also tested for a magnet, and the other methods have spin only where it found one. Wavenumbers are with the slab held still, so by the reduced mass the stretch of a bond to one of its atoms is too low, by up to about half where that atom is much the lighter. Reactants and products are each at their lowest found, and apart, from runs that aren't among those timed here. For a metal complex that any cycle doses, a whole silane, H2, O2, O3 and N2O, that is only among the forms in which it lands from the gas. Free molecules and solids were relaxed in rev-vdW-DF2 too, in cells and meshes of their own, and each method has one cutoff for them and the slab. Atoms count as bonded within 1.22 times the sum of their covalent radii plus 0.1 Å, and hollows of different stacking aren't told apart.", "search": "The learned potential PET-MAD began 18 scans and 40 guesses with the bonds half made, and refined the lowest, which it also tried at 24 other places. Another learned potential climbed from 32 copies of the lowest tops. DFT tried 3 of the lowest paths, and a lower one may exist. Moves between sites and conformers are taken to be faster than the step. One calculator jumped between all these structures, which is the likely cause of any warning on its trajectory's energy.", "known_errors": ["Against 15 barriers of small molecules on Ru, Rh, Ir and NiAl, derived from measurements (three are those of functionals that match molecular beams, one of them RPBE), the mean absolute error was 0.41 eV (46% of the mean size) in rev-vdW-DF2, 0.50 (55%) in r²SCAN+rVV10, 0.35 (39%) in optB88-vdW and 0.16 (18%) in RPBE. On average rev-vdW-DF2 put the 7 from the gas 0.56 eV (77%) too low, the 5 splittings on the surface 0.29 eV (31%) too low and the 3 recombinations 0.28 eV (22%) too high. In rev-vdW-DF2, 29 differences between them of over 0.2 eV (0.87 on average) were 58% off, and 86% had the right sign. So rev-vdW-DF2 missed our pass mark (0.2 eV and 25%, with differences under 50% off and 85% right in sign). RPBE met it. Trends between faces are barely tested. No measured case had a halogen, a precursor or a large ligand, or was on Mo or a silicide.", "A random 162 steps were searched again on PET-MAD alone, about three times as hard and from another seed. In rev-vdW-DF2 its top was over 0.1 eV lower (about 14% of a typical barrier) in 24, and that much higher in 11. Only 10 of the lower ones were converged saddles that lead to the products, and those were at most 0.5 eV lower.", "As a test of the program alone, VASP made r²SCAN+rVV10 single points on the same structures for 1099 steps of smaller fragments without spin. Its barriers differed from our DFT code's by a mean 0.004 eV (0.6% of their mean size), and by at most 0.03."], "outcome": "On the lowest proposed path DFT found no saddle, and its start relaxed straight to the products. The top is no stationary point: DFT relaxed it with its reacting coordinates held where PET-MAD's path was highest, and with springs on any other bond within the adsorbate that was about to part.", "reaction_energy_eV": {"rev-vdW-DF2": -5.26, "r²SCAN+rVV10": -5.64, "optB88-vdW": -5.32, "RPBE": -4.97, "range": "0.67 eV, 13% of their mean size (0.38 eV without RPBE)", "signs": "agree"}, "in_rev-vdW-DF2": {"apart": {"O2*": "O to 2 Al; O to 1 Al", "O*": "O to 3 Al"}, "along_the_path": {"top": {"eV_against_the_top_on_the_structures_mesh": 0.0, "parting_O1–O2_Å": 1.56, "bonded": "O to 2 Al (×2)"}, "after": {"eV_against_the_top_on_the_structures_mesh": -4.44, "parting_O1–O2_Å": 3.89, "bonded": "O to 3 Al; O to 2 Al"}}, "at_the_top": {"bonds_to_the_slab_Å": {"O1–Al(s)": [1.93, 1.99], "O2–Al(s)": [1.93, 1.98]}, "own_bonds_Å": {"O1–O2": 1.56}, "bader_charge_e": -2.06, "bader_charges_e": {"O1": -1.04, "O2": -1.02}, "work_function_eV": {"clean": 3.87, "with_it": 4.09}, "largest_move_of_a_slab_atom_Å": 0.42, "wavenumbers_cm-1": "515i 227 269 345 388 417", "structure_Å": "O1 0.00 0.00 1.34; O2 -1.51 -0.39 1.36; Al(s) 0.16 1.44 -0.02; Al(s) 0.94 -1.07 0.04; Al(s) -1.82 -1.85 0.13; Al(s) -2.41 0.81 0.07"}}, "notes": ["In rev-vdW-DF2, r²SCAN+rVV10, optB88-vdW, RPBE the top lies below the reactants or the products, so the barrier is at least the rise to the higher of those."], "doubts": ["Some of these results are doubtful; see the notes after them."], "notes_on_the_results": {"doubts": ["On PET-MAD the molecule broke as it landed in 34 of 40 tries, so it probably also has a faster way to split than this one."]}, "run_times": ["a search for a fragment's poses with the learned potential PET-MAD (92 atoms): 337 s on 16 vCPUs (AMD EPYC).", "a search for a step's saddles with the learned potential PET-MAD (92 atoms): 1,494 s on 16 vCPUs (Intel Xeon).", "rev-vdW-DF2 search for a saddle and its ends in our DFT code, with the learned potential PET-MAD choosing the steps, 2 runs (92 atoms): 139 to 949 s each on 16 vCPUs (Intel Xeon).", "rev-vdW-DF2 relaxation of a slab in our DFT code (90 atoms): 31 s on 16 vCPUs (AMD EPYC).", "rev-vdW-DF2 single point on a slab in our DFT code, with a search for lower electronic states, 3 runs (90 to 92 atoms): 27 to 445 s each on 16 vCPUs (AMD EPYC, Intel Xeon).", "r²SCAN+rVV10 single point on a slab in our DFT code, with a search for lower electronic states, 2 runs (90 to 92 atoms): 115 to 148 s each on 16 vCPUs (AMD EPYC).", "optB88-vdW single point on a slab in our DFT code, with a search for lower electronic states, 2 runs (90 to 92 atoms): 38 to 71 s each on 16 vCPUs (AMD EPYC, Intel Xeon).", "RPBE single point on a slab in our DFT code, with a search for lower electronic states, 2 runs (90 to 92 atoms): 39 to 68 s each on 16 vCPUs (AMD EPYC, Intel Xeon).", "searches for saddles and their ends with a learned potential, and not DFT (92 atoms): 11 s on one shared H100.", "rev-vdW-DF2 force constants of an adsorbate by finite differences in our DFT code (92 atoms): 255 s on 16 vCPUs (Intel Xeon)."]}